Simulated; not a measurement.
{"formula": "TmNbO4", "space_group": "C2/c", "property": "orbital make-up of the electronic states", "method": {"name": "r²SCAN, with Löwdin's projections of the states", "program": "our DFT code", "known_error": "In our tests on 61 crystals, our DFT code and VASP agreed within 0.05 eV on a centre and 1 point on a share nine times in ten, but another choice of orbitals often changes a share by 10 to 60% of itself, and typically moves a centre by 0.1 eV, or by 0.3 for an early metal's d and 0.7 for a metal's p."}, "notes": ["Our DFT code projects the states on free atoms' orbitals, made orthogonal by Löwdin's method, and our own script averages over energy, so counts and shares are approximate.", "A shell's centre is the mean energy of the middle 80% of its filled states, over all its element's atoms, and its marks are the means around their 10% and 90% points. Its count includes its share of the bonds, so a formally empty shell has one too.", "What a shell has below the lowest energy that is counted, as in the 2s bands of N, O and F, is left out, so its count can be short.", "Energies are from the valence-band top, and states are counted down to −12 eV. A shell may have gaps between its marks, so its centre is a mean and needn't be a level. Weight in a distant band can pull a mark far out, and the centre too.", "The shares of the highest filled and the lowest empty state are means over any states that are degenerate with them. Those within 0.3 eV can differ, since a flatter band nearby can outweigh that state.", "The rest of the states lies in shells that aren't named, such as most elements' outer s, or in no orbital, as between the atoms. Most metals' empty p shells aren't projected on, so their neighbours' counts and shares take in part of that weight.", "The d shell of Tm is wide enough to take in part of the neighbours' states, so its weight in the filled states can be too high.", "The remaining notes are on the crystal's structure and ground state.", "Tm is calculated as trivalent, with its 4f electrons held in the core, so their moment and levels are left out. Its PAW file is pslibrary's, regenerated with an added f projector that was set by agreement with VASP.", "Tm's empty 4f level may really lie below the conduction band, and narrow the gap.", "The gap in r²SCAN is usually too narrow, unless a real 4f level lies inside it."], "structure": {"cell": {"a": 7.015, "b": 10.822, "c": 5.054, "beta": 132.14}, "sites": [["Tm", "4e", 0, 0.1281, 0.25], ["Nb", "4e", 0, 0.6097, 0.25], ["O", "8f", 0.1649, 0.2879, 0.663], ["O", "8f", 0.2499, 0.0322, 0.7934]], "relaxed_in": "r²SCAN", "starting_structure": "a calculated one from the Materials Project"}, "values": {"filled_shells": {"Tm 5d": {"electrons_per_atom": 1.1, "centre_eV": -2.99, "lower_mark_eV": -4.4, "upper_mark_eV": -1.1}, "Nb 4d": {"electrons_per_atom": 2.5, "centre_eV": -3.49, "lower_mark_eV": -4.5, "upper_mark_eV": -1.7}, "O 2p": {"electrons_per_atom": 4.8, "centre_eV": -2.19, "lower_mark_eV": -4.2, "upper_mark_eV": -0.5}}, "shares_within_0.3_eV_of_the_valence_band_top_percent": {"O 2p": 96, "Tm 5d": 1, "Nb 4d": 1, "the rest": 2}, "shares_within_0.3_eV_of_the_conduction_band_bottom_percent": {"Nb 4d": 71, "O 2p": 17, "Tm 5d": 7, "the rest": 5}, "shares_of_the_highest_filled_state_percent": {"O 2p": 97, "Tm 5d": 1, "the rest": 2}, "shares_of_the_lowest_empty_state_percent": {"Nb 4d": 74, "O 2p": 14, "Tm 5d": 11, "the rest": 2}}, "ground_state": {"method": "r²SCAN", "program": "our DFT code", "energy_above_hull_meV_per_atom": 0, "magnetic_order_without_4f_moments": "none"}, "run_times": {"this_property": ["Our DFT code, r²SCAN single point with density of states (12 atoms, 6×6×6 k-mesh, 12×12×12 k-mesh for the density of states): 24 s on 16 vCPUs (AMD EPYC)."]}}